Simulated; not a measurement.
{"formula": "Ca4TbO(BO3)3", "space_group": "Cm", "property": "electronic permittivity and Born charges", "method": {"name": "HSE06 perturbation theory, with the ions held, on the structure from r²SCAN", "program": "our DFT code", "known_error": "In our tests of HSE06 on 19 crystals without moments, the electronic permittivity was typically 2% from the measured one, and at worst 35% too low, but no tested crystal had 4f in the core."}, "notes": ["The indices and the reflectance, at normal incidence, hold well below the gap and above the vibrations, and the polarisability is by Clausius and Mossotti's relation. A single permittivity is a mean over directions, and the single index and the reflectance follow from the mean electronic permittivity. The principal indices are listed lowest first, and the birefringence is their spread.", "Tensors have x along a and y in the plane of a and b, and a Born tensor is that of the atom at its site's listed position, with a row for each direction of the field. An element's sites are numbered in the structure's order.", "The structure's stability wasn't tested in HSE06.", "The remaining notes are on the crystal's structure and ground state.", "Tb is calculated as trivalent, with its 4f electrons held in the core, so their moment and levels are left out. Its PAW file is pslibrary's, regenerated with an added f projector that was set by agreement with VASP.", "Tb's filled 4f level can really lie above the anions' bands, and narrow the gap greatly.", "The gap in r²SCAN is usually too narrow, unless a real 4f level lies inside it."], "structure": {"cell": {"a": 8.064, "b": 15.968, "c": 3.536, "beta": 101.28}, "sites": [["Ca", "4b", 0, 0.1122, 0], ["Ca", "4b", 0.1215, 0.3171, 0.3268], ["Tb", "2a", 0.3605, 0, 0.6739], ["B", "2a", 0.7324, 0, 0.3723], ["B", "4b", 0.309, 0.1938, 0.7545], ["O", "2a", 0.1879, 0, 0.0945], ["O", "2a", 0.5581, 0, 0.2757], ["O", "4b", 0.1508, 0.1722, 0.5574], ["O", "4b", 0.3188, 0.4252, 0.4205], ["O", "4b", 0.3298, 0.2683, 0.9521], ["O", "4b", 0.4458, 0.1414, 0.75]], "relaxed_in": "r²SCAN", "starting_structure": "a calculated one from the Open Quantum Materials Database"}, "values": {"electronic_permittivity": 2.9, "refractive_index": 1.7, "principal_refractive_indices": [1.68, 1.709, 1.716], "birefringence": 0.037, "reflectance_below_the_gap": 0.067, "electronic_polarisability_Å3_per_formula_unit": 20.6, "electronic_permittivity_tensor": [[2.92, 0, 0.05], [0, 2.92, 0], [0.05, 0, 2.84]], "born_charges_e": [{"site": "Ca1", "mean": 2.41, "tensor": [[2.5, -0.13, 0.05], [-0.1, 2.33, -0.01], [0.06, -0.04, 2.4]]}, {"site": "Ca2", "mean": 2.37, "tensor": [[2.38, -0.11, 0.03], [-0.1, 2.4, -0.07], [0.02, -0.05, 2.33]]}, {"site": "Tb", "mean": 3.69, "tensor": [[3.28, 0, -0.27], [0, 3.56, 0], [-0.23, 0, 4.24]]}, {"site": "B1", "mean": 2.09, "tensor": [[2.87, 0, 0.59], [0, 2.82, 0], [0.52, 0, 0.6]]}, {"site": "B2", "mean": 1.95, "tensor": [[2.31, -0.37, 0.53], [-0.41, 2.22, 0.77], [0.54, 0.76, 1.32]]}, {"site": "O1", "mean": -2.31, "tensor": [[-2.32, 0, 0.1], [0, -1.88, 0], [0.08, 0, -2.72]]}, {"site": "O2", "mean": -2.03, "tensor": [[-2.87, 0, -0.24], [0, -1.44, 0], [-0.21, 0, -1.79]]}, {"site": "O3", "mean": -1.85, "tensor": [[-2.05, -0.22, -0.44], [-0.22, -1.72, -0.13], [-0.44, -0.13, -1.78]]}, {"site": "O4", "mean": -1.88, "tensor": [[-1.95, 0.41, -0.14], [0.4, -2.3, 0.11], [-0.13, 0.08, -1.37]]}, {"site": "O5", "mean": -1.86, "tensor": [[-1.63, 0.01, -0.1], [0.02, -2.3, -0.48], [-0.1, -0.49, -1.66]]}, {"site": "O6", "mean": -1.87, "tensor": [[-2.03, 0.3, 0], [0.28, -2.16, -0.18], [-0.03, -0.11, -1.41]]}]}, "ground_state": {"method": "r²SCAN", "program": "our DFT code", "energy_above_hull_meV_per_atom": 2, "magnetic_order_without_4f_moments": "none"}, "run_times": {"this_property": ["Our DFT code, HSE06 single point (18 atoms, 10 k-points): 41 s on 16 vCPUs (AMD EPYC).", "Our DFT code, HSE06 DFPT permittivity and Born charges with their ground state (18 atoms, 10 k-points): 2.8 min on 16 vCPUs (AMD EPYC).", "Together these used 56 vCPU-minutes."]}}